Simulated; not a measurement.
{"formula": "Ba4CeMn3O12", "space_group": "R-3m", "property": "phonon spectrum", "method": {"name": "harmonic phonons by finite displacements in r²SCAN+U", "program": "The DFT code for the forces and phonopy 4.13 for the interpolation, with our own scripts for the force constants and sums", "known_error": "In our tests of r²SCAN on magnetic insulators, mostly with a U, the highest optical frequency at Γ, without any longitudinal shift, was typically 1% from the measured one and at worst 35% (17 crystals), and the entropy, which lacks the spins' part, up to 22% too low (4)."}, "notes": ["The force constants are from frozen waves at 6 distinct wavevectors, on a superlattice that is at least 11 Å across.", "Its magnetic state has less symmetry than its space group, as has any distortion that comes with it, which can split modes, and where it makes two kinds of one named point, the softer is listed.", "The LO–TO splitting is from Born charges and ε∞ found by perturbation theory with PBEsol+U, on the crystal as relaxed in PBEsol+U, with a U of 3.9 eV on Mn, so the longitudinal modes and the highest frequency are less sure than the rest.", "The sums over the modes are given whether or not the crystal survives to each temperature, and leave out anharmonicity, thermal expansion and the spins' part.", "An instability between the calculated wavevectors could be missed, as could a weak one to a uniform strain.", "The Debye temperature is that of a Debye spectrum with the same mean frequency, and can lie far from the usual one, which rests on the sound waves.", "The dispersion's lines are in the reciprocal axes of the conventional cell, and run from Γ up to the wave that doubles the primitive cell. A point with * is interpolated, which is least sure for the lowest branches, and can make a real mode imaginary. At ζ = 0 the longitudinal modes have their shift for that direction. The moments make some equivalent directions unlike. Each line is only one of those, and its indices don't say which.", "Wavevectors q are in the reciprocal axes of the conventional cell.", "The remaining notes are on the crystal's structure and ground state.", "In our tests on oxides, the gap in r²SCAN with a U missed measured ones by 0.5 eV on average, and was about as often too wide as too narrow.", "r²SCAN+U can choose the wrong magnetic order, or give one to a crystal that really has none."], "values": {"has_imaginary_modes": false, "highest_frequency_cm-1": 767, "optical_frequencies_at_gamma_cm-1": [65, 65, 79, 80, 80, 81, 90, 92, 101, 105, 105, 118, 118, 124, 124, 148, 148, 178, 209, 210, 211, 225, 225, 226, 267, 271, 279, 279, 323, 326, 327, 348, 348, 385, 385, 398, 408, 408, 421, 424, 424, 424, 424, 453, 522, 522, 532, 532, 542, 542, 553, 553, 571, 608, 634, 696, 767], "frequencies_at_zone_boundary_cm-1": {"q = (0, 0, 3/2)": [37, 37, 55, 55, 67, 72, 72, 79, 85, 92, 104, 105, 116, 116, 122, 122, 136, 139, 144, 149, 149, 158, 208, 209, 228, 228, 241, 262, 290, 290, 304, 317, 317, 348, 348, 352, 385, 388, 388, 407, 407, 424, 424, 424, 425, 443, 523, 523, 531, 531, 544, 544, 552, 552, 572, 573, 633, 651, 739, 767], "q = (0, 1/2, 1)": [58, 66, 69, 76, 78, 84, 90, 96, 99, 101, 106, 109, 116, 117, 131, 144, 150, 177, 181, 183, 192, 200, 204, 214, 215, 221, 266, 277, 279, 290, 297, 306, 321, 344, 348, 351, 384, 392, 393, 406, 412, 422, 423, 424, 437, 452, 456, 506, 522, 535, 542, 546, 554, 559, 571, 613, 619, 683, 683, 750], "q = (1/2, 0, 1/2)": [60, 67, 74, 75, 76, 90, 93, 94, 95, 95, 107, 113, 118, 119, 127, 151, 153, 159, 172, 179, 181, 201, 223, 224, 232, 242, 257, 261, 263, 282, 295, 316, 321, 330, 352, 364, 391, 392, 397, 406, 406, 419, 422, 422, 436, 450, 454, 511, 523, 533, 543, 548, 552, 560, 570, 612, 616, 669, 697, 753]}, "dispersion_cm-1": {"(ζ, 0, 0)": {"ζ = 0": [0, 0, 0, 65, 65, 79, 80, 80, 81, 90, 92, 101, 105, 105, 118, 118, 124, 134, 148, 168, 178, 209, 210, 225, 225, 226, 249, 267, 271, 279, 287, 323, 326, 331, 347, 348, 385, 385, 398, 408, 408, 421, 424, 424, 424, 426, 453, 522, 522, 532, 532, 542, 545, 553, 571, 608, 634, 681, 696, 767], "ζ = 3/4*": [51, 56, 66, 72, 79, 80, 86, 91, 94, 99, 102, 108, 116, 119, 121, 138, 141, 142, 153, 166, 172, 178, 211, 220, 230, 238, 249, 271, 274, 280, 298, 320, 323, 340, 344, 358, 385, 388, 391, 407, 413, 422, 423, 432, 436, 440, 465, 523, 524, 532, 537, 542, 543, 552, 588, 601, 629, 664, 705, 759], "ζ = 3/2": [58, 66, 69, 76, 78, 84, 90, 96, 99, 101, 106, 109, 116, 117, 131, 144, 150, 177, 181, 183, 192, 200, 204, 214, 215, 221, 266, 277, 279, 290, 297, 306, 321, 344, 348, 351, 384, 392, 393, 406, 412, 422, 423, 424, 437, 452, 456, 506, 522, 535, 542, 546, 554, 559, 571, 613, 619, 683, 683, 750]}, "(ζ, ζ, 0)": {"ζ = 0": [0, 0, 0, 65, 65, 79, 80, 80, 81, 90, 92, 101, 105, 105, 118, 118, 124, 134, 148, 168, 178, 209, 210, 225, 225, 226, 249, 267, 271, 279, 287, 323, 326, 331, 347, 348, 385, 385, 398, 408, 408, 421, 424, 424, 424, 426, 453, 522, 522, 532, 532, 542, 545, 553, 571, 608, 634, 681, 696, 767], "ζ = 1/3*": [62, 64, 70, 70, 73, 89, 92, 98, 103, 105, 111, 111, 119, 137, 154, 155, 156, 163, 166, 180, 181, 195, 205, 209, 238, 239, 249, 273, 281, 291, 296, 311, 324, 339, 344, 356, 383, 391, 395, 409, 415, 415, 424, 426, 435, 451, 453, 500, 530, 531, 538, 540, 550, 568, 597, 599, 613, 677, 693, 744], "ζ = 1/2": [58, 66, 69, 76, 78, 84, 90, 96, 99, 101, 106, 109, 116, 117, 131, 144, 150, 177, 181, 183, 192, 200, 204, 214, 215, 221, 266, 277, 279, 290, 297, 306, 321, 344, 348, 351, 384, 392, 393, 406, 412, 422, 423, 424, 437, 452, 456, 506, 522, 535, 542, 546, 554, 559, 571, 613, 619, 683, 683, 750]}, "(0, 0, ζ)": {"ζ = 0": [0, 0, 0, 65, 65, 79, 80, 80, 89, 92, 101, 105, 105, 106, 118, 118, 124, 125, 148, 148, 178, 210, 211, 225, 225, 226, 230, 267, 271, 279, 279, 326, 327, 347, 348, 354, 385, 385, 398, 408, 408, 424, 424, 424, 424, 433, 522, 522, 532, 532, 542, 543, 553, 553, 569, 571, 634, 643, 724, 767], "ζ = 3/4*": [18, 19, 49, 64, 64, 76, 76, 79, 87, 92, 104, 104, 112, 116, 117, 117, 124, 124, 148, 148, 164, 199, 209, 210, 227, 227, 234, 265, 284, 284, 291, 322, 322, 348, 348, 353, 386, 387, 391, 407, 408, 423, 423, 425, 425, 439, 523, 523, 531, 532, 543, 543, 552, 552, 570, 572, 633, 647, 731, 767], "ζ = 3/2": [37, 37, 55, 55, 67, 72, 72, 79, 85, 92, 104, 105, 116, 116, 122, 122, 136, 139, 144, 149, 149, 158, 208, 209, 228, 228, 241, 262, 290, 290, 304, 317, 317, 348, 348, 352, 385, 388, 388, 407, 407, 424, 424, 424, 425, 443, 523, 523, 531, 531, 544, 544, 552, 552, 572, 573, 633, 651, 739, 767]}}, "density_of_states": {"bin_width_cm-1": 40, "percent_of_modes": [0, 9, 13, 8, 6, 6, 6, 6, 6, 6, 10, 3, 1, 10, 3, 3, 1, 2, 1, 0]}, "mean_frequency_cm-1": 313, "mean_frequency_by_element_cm-1": {"Ba": 94, "Ce": 183, "Mn": 341, "O": 389}, "debye_temperature_of_the_mean_frequency_K": 600, "widest_gap_cm-1": 14, "branch_groups": [{"branches": 36, "range_cm-1": [0, 367], "kinetic_energy_percent": {"O": 45, "Ba": 33, "Mn": 14}}, {"branches": 3, "range_cm-1": [381, 398], "kinetic_energy_percent": {"O": 62, "Mn": 37}}, {"branches": 18, "range_cm-1": [405, 634], "kinetic_energy_percent": {"O": 84, "Mn": 15}}, {"branches": 3, "range_cm-1": [643, 767], "kinetic_energy_percent": {"O": 91}}], "zero_point_energy_meV_per_atom": 58.1, "vibrational_free_energy_meV_per_atom": {"50 K": 58, "100 K": 55, "200 K": 43, "298 K": 23, "600 K": -76, "1000 K": -263}, "vibrational_entropy_J_per_K_mol_atoms": {"50 K": 2.2, "100 K": 6.9, "200 K": 15.9, "298 K": 23.2, "600 K": 38.7, "1000 K": 50.9}, "isochoric_heat_capacity_J_per_K_mol_atoms": {"50 K": 4.4, "100 K": 9.6, "200 K": 16.5, "298 K": 20.0, "600 K": 23.5, "1000 K": 24.4}, "isochoric_specific_heat_at_298_K_J_per_g_K": 0.383, "mean_on_site_force_constant_N_per_m": {"Ba": 83, "Ce": 340, "Mn": 454, "O": 170}, "rms_displacement_along_one_axis_at_298_K_Å": {"Ba": 0.09, "Ce": 0.06, "Mn": 0.062, "O": 0.093}, "rms_displacement_along_one_axis_at_0_K_Å": {"Ba": 0.038, "Ce": 0.029, "Mn": 0.035, "O": 0.06}, "rms_displacement_by_axis_at_298_K_Å": {"Ba": {"c": 0.102, "perpendicular to c": 0.084}, "Ce": {"c": 0.058, "perpendicular to c": 0.061}, "Mn": {"c": 0.061, "perpendicular to c": 0.063}, "O": {"c": 0.095, "perpendicular to c": 0.093}}}, "structure": {"cell": {"a": 5.815, "c": 28.768}, "sites": [["Ba", "6c", 0, 0, 0.1311], ["Ba", "6c", 0, 0, 0.2816], ["Ce", "3a", 0, 0, 0], ["Mn", "3b", 0, 0, 0.5], ["Mn", "6c", 0, 0, 0.4133], ["O", "18h", 0.1463, 0.8537, 0.4581], ["O", "18h", 0.1558, 0.8442, 0.6218]], "relaxed_in": "r²SCAN+U (U = 1 eV on Ce and 1.7 eV on Mn)", "starting_structure": "a measured one from the Crystallography Open Database"}, "ground_state": {"method": "r²SCAN+U", "program": "dft", "energy_above_hull_meV_per_atom": 0, "magnetic_order": "antiferromagnetic"}, "notes_on_the_results": {"notes": ["The optical frequencies at Γ are without the shift of the longitudinal modes, which takes none above the highest.", "The zone's boundary is listed only where a wave doubles the cell. The softest mode there has 41% of its kinetic energy on Ba, 23% on Ce, 23% on O and 12% on Mn, and moves the atoms mostly perpendicular to c. O moves furthest.", "The forces are those of its calculated antiferromagnetic order at 0 K."]}, "run_times": {"this_property": ["r²SCAN+U single point, 160 runs (spin-polarised): from 89 s (40 atoms, 36 k-points) to 8.9 min (80 atoms, 18 k-points) on 16 vCPUs (AMD EPYC), summing to 12 h.", "PBEsol+U single point (40 atoms, 16 k-points, spin-polarised): 85 s on 4 vCPUs (AMD EPYC).", "PBEsol+U single point (40 atoms, 80 k-points, spin-polarised): 89 s on 16 vCPUs (AMD EPYC).", "PBEsol+U relaxation (40 atoms, 16 k-points, spin-polarised, 7 steps): 2.3 min on 16 vCPUs (AMD EPYC).", "PBEsol+U single point with band energies, 2 runs (40 atoms, 80 k-points, spin-polarised): 2.2 min (bands at 42 k-points) and 3.0 min (bands at 63 k-points) on 16 vCPUs (AMD EPYC).", "PBEsol+U DFPT permittivity and Born charges with their ground state (40 atoms, 36 k-points, 48-point k-mesh for the field's response in a reduced basis, spin-polarised): 12 min on 32 vCPUs (AMD EPYC).", "phonopy, phonon spectrum and thermal properties from given force constants (20 atoms): 5 s on 4 vCPUs (AMD EPYC).", "phonopy, phonon density of states from given force constants (20 atoms): 4 s on 4 vCPUs (AMD EPYC).", "phonopy, phonon dispersion from given force constants (20 atoms): 2 s on 4 vCPUs (AMD EPYC).", "Together these used 200 vCPU-hours."]}}